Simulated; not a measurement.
{"formula": "LaSb", "space_group": "P4/mmm", "property": "Mössbauer parameters", "of": {"nucleus": "121Sb"}, "method": {"name": "r²SCAN+rVV10", "program": "dft", "known_error": "In our tests its isomer shifts missed 16 measured ones by 0.5 mm/s on average, and its quadrupole couplings missed 83 measured ones of various elements, three of them Sb's, by 10% in the median."}, "notes": ["The parameters are for atoms at rest. Velocities are for the γ ray of 37.13 keV. The coupling is eQVzz, for the ground level's tabulated quadrupole moment Q of −543 mb (Stone, IAEA, INDC(NDS)-0833, 2021).", "The isomer shift is against InSb, from the density at the nucleus by a straight line that is fitted to the measured shifts of 16 sites. In our tests that line put InSb itself at +0.47 mm/s, and not at zero. How well it ranks similar crystals hasn't been tested.", "Spin–orbit coupling is left out, which can move the gradients at and beside Sb. In our tests it moved some heavy elements' by next to nothing, and Bi's in Bi₂Se₃ by over half."], "structure": {"cell": {"a": 4.174, "c": 3.442}, "sites": [["La", "1a", 0, 0, 0], ["Sb", "1d", 0.5, 0.5, 0.5]], "relaxed_in": "r²SCAN+rVV10", "starting_structure": "a calculated one from the Materials Project"}, "values": {"sites": {"Sb": {"isomer_shift_mm_per_s": 0.32, "quadrupole_coupling_mm_per_s": -11.81, "Vzz_1e21_V_per_m2": 26.9, "asymmetry": 0, "Vzz_axis": "along c (towards a neighbouring Sb)"}}}, "ground_state": {"method": "r²SCAN+rVV10", "program": "dft", "energy_above_hull_meV_per_atom": 285, "magnetic_order": "none"}, "notes_on_the_results": {"notes": ["By Löwdin's projections, Sb's valence shell holds 1.58 s and 3.66 p electrons, of which the p orbital along the axis of Vzz holds 1.07 electrons, and the two across it 1.29 each on average. These counts move charge from anions to cations, so they compare only between sites with like neighbours, and to about 0.03 electron. In our tests such counts followed large changes of a gradient, but not always those of about 10%. In a few test crystals an s electron was worth about −19 mm/s of shift, and a p electron +1.", "The remaining notes are on the crystal's structure and ground state.", "The crystal lies 285 meV per atom above another structure of this formula, a measured one (COD 1537613) in space group Fm-3m."]}, "run_times": {"this_property": ["r²SCAN+rVV10 single point with electric field gradients (2 atoms, 16,606 k-points): 10 s on 16 vCPUs (AMD EPYC).", "r²SCAN+rVV10 single point with electric field gradients (2 atoms, 6,272 k-points): 18 s on 4 vCPUs (AMD EPYC).", "r²SCAN+rVV10 single point (2 atoms, 3,328 k-points): 13 s on 4 vCPUs (AMD EPYC).", "Together these used 4.7 vCPU-minutes."]}}